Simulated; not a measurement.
{"formula": "Bi4MgO8", "space_group": "P1", "property": "piezoelectric response", "method": {"name": "r²SCAN, from the Berry phases and stresses of strained cells, the Born charges and the vibrations at Γ, at 0 K", "program": "dft", "known_error": "In our tests of r²SCAN on three crystals like wurtzite, d₃₃ was 2 to 20% from the measured one, and a soft crystal's coefficients, or those whose electrons' and atoms' parts largely cancel, can be much further off."}, "notes": ["The coefficients are the independent ones of one domain, in Voigt's notation, with x along a and y in the plane of a and b. e is for a held strain, and d for a free crystal. Both change sign in the inverted crystal.", "The values leave out spin–orbit coupling.", "The remaining notes are on the crystal's structure and ground state.", "The gap in r²SCAN is typically 20 to 30% too narrow, by our tests."], "caution": "The crystal's structure or ground state is in some doubt; see the notes after the results.", "values": {"largest_longitudinal_e_C_per_m2": 2.76, "largest_longitudinal_d_pC_per_N": 64.5, "largest_shear_d_pC_per_N": 139, "size_of_hydrostatic_d_pC_per_N": 10.8, "largest_longitudinal_g_mV_m_per_N": 204, "largest_thickness_coupling_k2_percent": 25.5, "largest_shear_thickness_coupling_k2_percent": 35.3, "largest_clamped_film_e31f_C_per_m2": 2.39, "largest_harvesting_figure_GPa": 17.8, "e_C_per_m2": {"e11": -1.16, "e12": -0.22, "e13": -0.35, "e14": -0.62, "e15": 0.51, "e16": -0.06, "e21": -0.17, "e22": 0.09, "e23": 0.6, "e24": 0.74, "e25": -0.61, "e26": -0.74, "e31": 0.09, "e32": 0.63, "e33": 1.09, "e34": 0.56, "e35": -0.63, "e36": -0.56}, "d_pC_per_N": {"d11": -10.1, "d12": 1.1, "d13": -0.1, "d14": -13.6, "d15": 24.7, "d16": 10.1, "d21": -11.6, "d22": -0.4, "d23": 6.1, "d24": 2.0, "d25": -86.9, "d26": -57.8, "d31": -10.7, "d32": 1.9, "d33": 8.7, "d34": 1.0, "d35": -79.2, "d36": -50.5}}, "structure": {"cell": {"a": 5.727, "b": 6.18, "c": 6.468, "alpha": 107.2, "beta": 89.02, "gamma": 111.44}, "sites": [["Bi", "1a", 0, 0, 0], ["Bi", "1a", 0.2276, 0.4653, 0.6686], ["Bi", "1a", 0.4481, 0.9224, 0.2748], ["Bi", "1a", 0.7854, 0.5751, 0.418], ["Mg", "1a", 0.6563, 0.3473, 0.9085], ["O", "1a", 0.2316, 0.7715, 0.9631], ["O", "1a", 0.1725, 0.678, 0.4337], ["O", "1a", 0.2148, 0.144, 0.3088], ["O", "1a", 0.2825, 0.2472, 0.8786], ["O", "1a", 0.7888, 0.8629, 0.7025], ["O", "1a", 0.7382, 0.7039, 0.0953], ["O", "1a", 0.8313, 0.3641, 0.6438], ["O", "1a", 0.7713, 0.2083, 0.1083]], "relaxed_in": "r²SCAN", "starting_structure": "a calculated one from the Materials Project"}, "ground_state": {"method": "r²SCAN", "program": "dft", "energy_above_hull_meV_per_atom": 101, "magnetic_order": "none"}, "notes_on_the_results": {"notes": ["Elastic constants, with the atoms free and no field: C₁₁ = 119, C₁₂ = 60.7, C₁₃ = 29.9, C₂₂ = 138, C₂₃ = 66.5, C₃₃ = 122, C₄₄ = 53.2, C₅₅ = 20.7 and C₆₆ = 40.4 GPa, among others.", "The longitudinal e is largest in size along (x, y, z) = (−0.48, 0.54, 0.69), at +2.76 C/m². Of that, −0.13 comes from the electrons with the atoms held, and +2.89 from the atoms' shifts.", "A plate's most nearly longitudinal thickness vibration has a coupling k² of up to 25.5%, with the plate's normal along (x, y, z) = (−0.61, 0.55, 0.58). Along it, the static permittivity with the cell held is 23.7, and the stiffness against stretching is 99 GPa. A shear thickness vibration's k² is up to 35.3%, with the normal along (x, y, z) = (0.13, 0.59, 0.79). Its motion is along (x, y, z) = (0.99, 0.09, 0.05), with an e of 1.04 C/m² in size and a stiffness at zero field of 10.1 GPa. The static permittivity along that normal is 22.2.", "In a film that its substrate holds in the plane, the transverse coefficient e₃₁,f, which is the charge on its faces for a stretch in the plane, is up to 2.39 C/m² in size, with the film's normal along (x, y, z) = (−0.16, 0.48, 0.86). With that normal, e₃₁,f is −2.39 C/m² for a stretch along (x, y, z) = (0.89, 0.44, −0.09), against −1.04 for one across that. Of the −2.39, +0.15 comes from the electrons with the atoms held, and −2.54 from the atoms' shifts. The harvesting figure e₃₁,f²/ε is up to 17.8 GPa, with the normal along (x, y, z) = (−0.19, 0.49, 0.85), where e₃₁,f is 2.38 C/m² in size and the film's relative permittivity is 35.9.", "In size, the largest longitudinal d is 64.5 pC/N, along (x, y, z) = (−0.59, 0.49, 0.64). The largest voltage coefficient g of a plate with electrodes on its faces, which is d over the free crystal's permittivity, both along its normal, is 204 mV m/N, along (x, y, z) = (0.71, 0.50, 0.50). The largest shear coefficient of any cut is 139 pC/N in size, with the field along (x, y, z) = (0.03, 0.65, 0.76), and the shear in a plane that contains the field. The hydrostatic coefficient, which is the polarisation that an equal pressure on all sides gives, is 10.8 pC/N in size.", "The remaining notes are on the crystal's structure and ground state.", "The crystal's relaxation moved far from the starting structure.", "Another structure of this formula, one from the Materials Project in space group P-1, lies 12 meV per atom below the crystal."]}, "run_times": {"this_property": ["r²SCAN DFPT Γ-point phonons, permittivity and Born charges with their ground state (13 atoms, 80 k-points, further k-points of its own for the field's response): 4.3 min on 16 vCPUs (Intel Xeon).", "r²SCAN single point with Berry-phase polarisation, 13 runs (13 atoms, 180 k-points): 7 to 29 s each on 16 vCPUs, summing to 3.7 min.", "Together these used 2.1 vCPU-hours."]}}